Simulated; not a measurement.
{"molecule": "SbCl4", "what": "The cross section and rate for the ionisation of antimony tetrachloride by electrons, with its polarisability, in the gas", "formula": "Cl4Sb", "about": "Each species is calculated as one molecule in vacuum, in its lowest form found. Molecules are chosen to fill series, and some have never been made.", "series": ["The ions of MCl4, in the gas", "The ions of SbClₙ, in the gas"], "method": {"structure": "The lowest form found of the neutral, a doublet, from starts that the learned potential OrbMol-v2 proposed. It was relaxed in ωB97X-D3(BJ), in PySCF.", "cross_section": "The binary-encounter-Bethe (BEB) model of Kim and Rudd (Phys. Rev. A 50, 3954), a formula with no fitted constant, on the binding and kinetic energies of Hartree–Fock orbitals from PySCF 2.15.1. Those are in def2-TZVP. The level with the largest share (90%) of the orbital that ωB97X-D3(BJ)'s ion lacks is moved to ωB97M-V's vertical ionisation energy, as is any that lies above that, and the others keep Hartree–Fock's energies, which are often too deep. The rates depend strongly on those levels, so they're rougher than the peak. It's the total over all the ions that a collision gives, but leaves out excitation followed by autoionisation. Orbitals of like energies are listed together. Atoms beyond Ne have that basis uncontracted, and SBKJC core potentials, after Huo and Kim (Chem. Phys. Lett. 319, 576). Ionisation from those cores is left out.", "on_G₀W₀'s_levels": "The same sum, on ωB97X-D3(BJ)'s orbitals in that basis, with their binding energies from PySCF's G₀W₀ (density-fitted, by analytic continuation), and with no level moved. Each estimates a band of the photoelectron spectrum, without spin–orbit coupling, though beyond about 20 eV a real band often breaks up into satellites. Levels that DFT puts deeper than 40 eV only keep DFT's energies, and are marked so. A level's make-up is Löwdin's, in the free atoms' orbitals. Each spin has levels of its own, which only roughly stand for the ion's multiplets.", "dipole_and_polarisability": "ωB97M-V without its VV10 term, in PySCF, with all electrons in x2c-TZVPPall and diffuse functions. The polarisability is the electronic part alone, from the dipole in small static fields."}, "checks_against_measurements": ["On 13 measured peak cross sections of main-group molecules (etchants, CO2 and halides of Si, Ga, Ge and Sn), BEB on Hartree–Fock's levels is off by a mean of 1.54 Å² (20.6%), and it misses the limits that were set beforehand (20% in values, 50% in their differences, and 85% of those with the right sign). Its mean signed error is -9.8%, and its largest is 3.71 Å². Its differences between related molecules are 38% off, and 10 of the 11 that are clearly not zero have the right sign. On those 13, BEB on G₀W₀'s levels is off by 22.7%, and misses the limits too. On 7 more (alcohols, oxides of nitrogen and C2H2), which are too few to judge, the two are off by 12.5% and 20.6%, or 16.1% and 19.5% with a rough value for SiMe4.", "The rates, and the cross sections away from the peak, aren't checked.", "On 240 measured photoelectron bands up to 20 eV, of 50 small closed-shell molecules with no metal (matched in order), G₀W₀ is off by a mean of 0.24 eV (1.6%) and at most 1.0 eV, which passes the limit of 3% that was set beforehand. On 58 measured first bands of closed shells, many with heavy atoms, G₀W₀ is off by a mean of 0.15 eV (1.3%) and at most 0.5 eV, which passes the limit of 3% that was set beforehand. Radicals' aren't checked.", "On 16 measured polarisabilities (of hydrides, halides, three metallocenes and OsO4), ωB97M-V is off by a mean of 0.31 Å³ (3.6%), which passes the limit of 6% that was set beforehand, as do its trends. It had no case like this one, so this counts as unchecked."], "vertical_ionisation_energy_eV": {"ωB97M-V": 9.41, "PBE0-D3(BJ)": 9.43, "r²SCAN-D4": 9.41, "B2GP-PLYP-D3(BJ)": 9.33, "CCSD(T)": 9.19}, "Hartree–Fock_orbitals_[binding_eV,kinetic_eV,electrons]": [[10.2, 23.7, 1, "moved to the ionisation energy"], [12.9, 23.8, 7], [13.3, 23.8, 4], [13.4, 21.8, 1], [14.0, 22.1, 4], [14.8, 19.1, 1], [15.5, 19.3, 2], [15.8, 19.8, 2], [16.4, 20.2, 1], [20.2, 15.1, 1], [21.1, 14.2, 1], [29.2, 14.2, 2], [30.2, 14.7, 4], [31.3, 12.2, 2]], "BEB_cross_section_Å²": {"10 eV": 0.0533, "12 eV": 0.24, "15 eV": 1.57, "20 eV": 5.48, "30 eV": 10.7, "50 eV": 14.8, "70 eV": 15.5, "100 eV": 14.8, "200 eV": 11.4, "500 eV": 6.5, "1000 eV": 3.89}, "its_peak": {"eV": 70, "Å²": 15.5}, "BEB_rate_coefficient_for_Maxwellian_electrons_m³_per_s": {"kT = 2 eV": {"value": 2.5e-16, "with_the_methods'_highest_and_lowest_ionisation_energies": [2.4e-16, 2.6e-16]}, "kT = 3 eV": {"value": 2.4e-15, "with_the_methods'_highest_and_lowest_ionisation_energies": [2.4e-15, 2.5e-15]}, "kT = 5 eV": {"value": 1.8e-14, "with_the_methods'_highest_and_lowest_ionisation_energies": [1.8e-14, 1.9e-14]}, "kT = 10 eV": {"value": 1e-13, "with_the_methods'_highest_and_lowest_ionisation_energies": [1e-13, 1e-13]}}, "on_G₀W₀'s_levels": {"G₀W₀_levels_[binding_eV,kinetic_eV,electrons,make-up]": [[9.5, 24.9, 1, "61% Cl 3p, 24% Sb 5s"], [12.0, 24.4, 5, "100% Cl 3p"], [12.2, 23.7, 3, "99% Cl 3p"], [12.4, 23.6, 3, "98% Cl 3p"], [12.8, 22.2, 3, "98% Cl 3p"], [13.0, 22.3, 2, "99% Cl 3p"], [14.0, 18.8, 1, "73% Cl 3p, 21% Sb 5p"], [14.5, 19.2, 3, "72% Cl 3p, 21% Sb 5p"], [14.9, 19.9, 2, "75% Cl 3p"], [18.9, 14.9, 2, "41% Sb 5s, 35% Cl 3p"], [25.0, 14.6, 3, "91% Cl 3s"], [25.6, 14.7, 3, "89% Cl 3s"], [26.6, 11.7, 2, "74% Cl 3s"]], "BEB_cross_section_Å²": {"10 eV": 0.0392, "12 eV": 0.225, "15 eV": 2.51, "20 eV": 7.04, "30 eV": 12.9, "50 eV": 17.2, "70 eV": 17.7, "100 eV": 16.7, "200 eV": 12.7, "500 eV": 7.17, "1000 eV": 4.27}, "its_peak": {"eV": 66, "Å²": 17.7}, "BEB_rate_coefficient_for_Maxwellian_electrons_m³_per_s": {"kT = 2 eV": 3.5e-16, "kT = 3 eV": 3.3e-15, "kT = 5 eV": 2.4e-14, "kT = 10 eV": 1.3e-13}, "agreement": "Its first level, at 9.53 eV, is 1% above ωB97M-V's vertical ionisation energy without its spin–orbit shift. Its peak is 14% above that on Hartree–Fock's levels, and its rate at kT = 3 eV is 37% above theirs."}, "in_ωB97M-V": {"dipole_moment_D": 0.59, "mean_polarisability_Å³": 15.8}, "atoms_in_ωB97X-D3(BJ)_Å": "Sb 0.000 0.000 0.000; Cl -0.202 1.793 -1.411; Cl -1.912 0.406 1.382; Cl 2.330 -0.450 -0.316; Cl -0.864 -1.661 -1.320", "run_times": ["ωB97X-D3(BJ) relaxations of a neutral species, with its vibrations, and its single points in four functionals and with spin–orbit coupling, and its ions at that structure, its Hartree–Fock orbitals and its dipole in small fields, in PySCF (5 atoms): 779 s on 8 vCPUs (AMD EPYC).", "ωB97X-D3(BJ) single points of a neutral and its cation, with the neutral's Hartree–Fock orbitals and G0W0 levels, in PySCF (5 atoms): 151 s on 4 vCPUs (AMD EPYC)."]}